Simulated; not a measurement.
{"formula": "Ba3P2Se8", "space_group": "P2_1/c", "property": "point defect", "of": {"defect": "Sr on Ba's site", "site": ["Ba", "4e", 0.4231, 0.516, 0.3271]}, "method": {"name": "r²SCAN+rVV10 supercell at one k-point, searched from several starting structures in PBEsol, corrected for its size, and set against HSE06's band edges", "program": "VASP 6.6.1, with our DFT code for the band edges and the permittivity, and pydefect 0.10.1 for the correction", "known_error": "This sort of defect wasn't checked systematically, but donors' levels deeper than 0.1 eV were 0.4 eV from measured ones on average, and anion vacancies' 0.6 eV, and localised holes were up to 0.8 eV too deep; formation energies were 0.5 eV off for Schottky and Frenkel pairs, nearly all in halides, and a like calculation of neutral oxygen vacancies was 0.8 eV off."}, "notes": ["Charges from +2 to −2 were calculated, in a supercell of 104 atoms whose images lie 13.8 Å apart. There, at one mean-value k-point, away from Γ, VASP relaxed 17 defect structures with PBEsol, and then, with r²SCAN+rVV10, the best at each charge that the defect held. A relaxation stops, often at its first step in the second functional, once it is predicted to gain under 4 meV more in the first or 8 meV in the second, and that gain is counted. One that runs out of steps may have up to 50 meV left. The size correction (after Kumagai and Oba) uses a static permittivity of 11.2 to 13.6 by axis. Of three sites it is on the one that is lowest at a charge of 0, by 0.00 and 0.01 eV in PBEsol. Its other charges were started only there, and on another site its levels may differ.", "The remaining notes are on the crystal's structure and ground state.", "The gap in r²SCAN+rVV10 is typically 20 to 30% too narrow, by our tests."], "caution": "Some of these results are doubtful; see the notes after them.", "structure": {"cell": {"a": 18.019, "b": 6.888, "c": 12.241, "beta": 89.69}, "sites": [["Ba", "4e", 0.0783, 0.0083, 0.1478], ["Ba", "4e", 0.2545, 0.0682, 0.4719], ["Ba", "4e", 0.4231, 0.516, 0.3271], ["P", "4e", 0.1389, 0.5459, 0.3326], ["P", "4e", 0.3619, 0.0206, 0.1673], ["Se", "4e", 0.0695, 0.716, 0.8975], ["Se", "4e", 0.0908, 0.2309, 0.8927], ["Se", "4e", 0.1248, 0.5472, 0.1537], ["Se", "4e", 0.2486, 0.5856, 0.409], ["Se", "4e", 0.2513, 0.1429, 0.2005], ["Se", "4e", 0.3781, 0.7345, 0.0913], ["Se", "4e", 0.4199, 0.0098, 0.326], ["Se", "4e", 0.421, 0.2345, 0.0646]], "relaxed_in": "r²SCAN+rVV10", "starting_structure": "a calculated one from the Materials Project"}, "values": {"host_band_gap_eV": 2.04, "stable_charges": [1, 0], "transition_levels": [{"charges": "+1/0", "above_valence_band_eV": 0.06, "below_conduction_band_eV": 1.98, "kind": "hole localised at the defect"}], "formation_energy_with_fermi_level_at_valence_band_top_eV": {"+1": 0.32, "0": 0.38}, "formation_energy_with_fermi_level_in_mid_gap_eV": 0.38, "growth_for_these_energies": {"favours_the_defect": "most", "chemical_potentials_from_elements_at_0_K_eV": {"Sr": -4.64, "Ba": -4.65}, "in_equilibrium_with": ["the phases into which the crystal would decompose, in its place", "solid BaSe from the Materials Project", "solid SrSe from the Materials Project"]}, "unpaired_electrons": {"+1": 1, "0": 0}}, "ground_state": {"method": "r²SCAN+rVV10", "program": "our DFT code", "energy_above_hull_meV_per_atom": 7, "magnetic_order": "none"}, "notes_on_the_results": {"notes": ["Aligned by the mean electrostatic potential, HSE06's valence-band top lies 0.31 eV below r²SCAN+rVV10's, and its conduction-band bottom 0.25 eV above r²SCAN+rVV10's, whose gap is 1.48 eV with the supercell's settings. Unless it is said below, a deep level stays put while those edges move, so its depth changes by that edge's shift.", "At the level (+1/0) the hole is localised on a pair of Se that were 4.00 Å apart. Its energy is taken from the orbital that it empties, in the distorted cell with that orbital filled, since r²SCAN would spread it out, and moves with the valence-band top from r²SCAN to HSE06.", "At a charge of 0, it has 8 Se at 3.22 to 3.60 Å and 1 P at 3.81 Å, where Ba had 9 Se at 3.33 to 3.75 Å and 1 P at 3.88 Å (of which 1 Se is now 4.01 Å away). At a charge of +1 the defect has the localised hole. It is shared by two Se, which close from 4.00 to 3.22 Å and hold 43% and 34% of its orbital.", "These energies put the crystal 7 meV per atom above its competing phases of other formulas, which is within the functional's error, so it is taken as level with them, which narrows the chemical potentials' range or fixes them.", "These further numbers aren't settled. The distortion that traps the hole costs 0.89 eV, so that its light would peak at 1.08 eV.", "The level (+1/0) lies so near the valence-band top that the charge +1 may not be stable. An electron that might trap itself beside it wasn't sought. Only the nearest neighbours are listed, so longer bonds may be left out.", "The remaining notes are on the crystal's structure and ground state.", "Learned potentials relaxed some other structures of this formula and put them higher, and DFT didn't calculate them, so one may still be lower."]}, "run_times": {"this_property": ["Our DFT code, r²SCAN single point, 2 runs (52 atoms): 12 s (8 k-points) and 31 s (30 k-points) on 16 vCPUs (AMD EPYC).", "Our DFT code, r²SCAN single point with band energies, 3 runs (52 atoms): from 19 s (8 k-points, bands at 5 k-points) to 51 s (8 k-points, bands at 32 k-points) on 16 vCPUs (AMD EPYC), summing to 1.7 min.", "Our DFT code, HSE06 single point (52 atoms, 4 k-points): 7.3 min on 32 vCPUs (AMD EPYC).", "Our DFT code, r²SCAN DFPT Γ-point phonons, permittivity and Born charges with their ground state (52 atoms, 12 k-points, further k-points of its own for the field's response): 15 min on 16 vCPUs (AMD EPYC).", "pydefect, finite-size charge corrections, 18 runs: 2 to 4 s each on 4 vCPUs, summing to 46 s.", "Its runs, timed or not, include those on the perfect crystal, and any on an element, but not those behind its hull of competing phases."]}}